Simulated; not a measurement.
{"material": "Fm-3m PtSn₂(111) on Fm-3m HfN(100)", "family": "joints between two conductors", "design": {"substrate": "HfN", "film": "PtSn2", "fit": 1}, "method": "One abrupt interface between two stoichiometric slabs in vacuum, at 0 K, with the film strained to the substrate. Indices are on the axes of each space group's standard setting. Each crystal was relaxed beforehand in r²SCAN+rVV10 in VASP. The learned potential PET-MAD ranked its faces and endings, and with D3 chose the arrangement, and but for magnetic metals and some other magnets set the film's thinning and inner displacements and each slab's far face, which DFT holds as they are. r²SCAN+rVV10 in our DFT code (PAW, 480 eV, dipole correction) relaxed up to 6 Å on each side of the interface, and the same atoms of each slab alone, for up to three pairs of endings. The values are those of the pair with the highest work of separation less the cost of its two cuts, which is the potential's less what the bare slabs gain in DFT.", "check_against_measurements": {"summary": "The works were compared with published values for 30 pairs. The 6 pairs of solid elements, whose values rest on estimated surface energies, were 0.27 J/m² off (root mean square), but the 24 of a metal on a carbide, nitride or boride, mostly measured as liquid drops and then raised by 28% (the median by which the solid metals' calculated surface energies exceed their liquids' measured surface tensions), were 1.3 J/m² too high on average, and their differences hardly beat predicting none (1.15 against 1.26 J/m²). The work functions of 41 faces, nearly all of elements, were 0.31 eV off, and 0.11 eV too low on average. Works between other compounds, and the distance, are unchecked. About a fifth of the library was added after this comparison: most of its magnets, ordered alloys and semimetals, every crystal of over 24 atoms, and those with Pr, Nd or a noble gas.", "properties": {"work of separation": {"bar": "missed, with an error in a change of 1.18 J/m², against a bar of 0.45 and 1.44 for predicting no change", "least_change_taken_as_resolved": "1.45 J/m²"}, "contact potential": {"bar": "missed, with an error in a change of 0.41 eV, against a bar of 0.30 and 0.82 for predicting no change", "least_change_taken_as_resolved": "0.45 eV"}}}, "warnings": ["Nothing tests how far the two crystals would react in time, or whether this interface could be grown. Other faces, endings or oxygen contents can give very different values."], "substrate": {"formula": "HfN", "space_group": "Fm-3m", "lattice_lengths_A": [4.514, 4.514, 4.514], "face": "(100)", "cells_in_the_ending": 1, "outer_planes_before_relaxing": "HfN, HfN at 2.3 Å", "on_the_relaxed_bare_face": "each element's outermost atom lies at a depth of 0.0 Å for N and 0.2 Å for Hf", "bare_work_function_eV": 2.17}, "film": {"formula": "PtSn2", "space_group": "Fm-3m", "lattice_lengths_A": [6.455, 6.455, 6.455], "face": "(111)", "cells_in_the_ending": 1, "outer_planes_before_relaxing": "Sn, Pt at 0.9 Å, Sn at 1.9 Å", "on_the_relaxed_bare_face": "each element's outermost atom lies at a depth of 0.0 Å for Sn and 1.2 Å for Pt", "note": "The lattice lengths are the unstrained crystal's, and the bare levels the strained film's.", "bare_work_function_eV": 4.31}, "fit": "3 cells of PtSn₂(111) on 5 of HfN(100), with [10-1] along [001], in 50.9 Å² and 96 atoms; the film is strained by −1.1% and −4.8% in the plane and +4.3% along its normal", "values": {"work_of_separation_J_per_m2": 1.53, "shortest_distance_across_A": 2.97, "contact_potential_eV": 2.15}, "standard_errors": {}, "definitions": {"work_of_separation_J_per_m2": "The energy to part the interface into two relaxed slabs, with the film still strained.", "shortest_distance_across_A": "The shortest distance between an atom of the substrate and one of the film.", "contact_potential_eV": "The film's work function less the substrate's, on the bare faces that join."}, "search": ["the learned potential PET-MAD, with D3's dispersion, relaxed 32 placings, and has a work of separation of 1.38 J/m² for this one", "HfN ends, before relaxing and in one cell of its face, in HfN, HfN at 2.3 Å", "PtSn₂ ends, before relaxing and in one cell of its face, in Sn, Pt at 0.9 Å, Sn at 1.9 Å"], "other_endings": [], "bonding": "shortest distance across 2.97 Å (Sn–Hf, the film's atom first); contacts within 1.17 times their covalent radii and 0.7 Å of both atoms' shortest: Sn–Hf 11.8 per nm² at 2.97–3.50 Å", "structure": {"cell_A": [[3.192, 3.192, 0.0], [-9.576, 6.384, 0.0], [0.0, 0.0, 40.96]], "symbols": "Hf N Hf N Hf N Hf N Hf N Hf N Hf N Hf N Hf N Hf N Hf N Hf N Hf N Hf N Hf N Hf N Hf N Hf N Hf N Hf N Hf N Hf N Hf N Hf N Hf N Hf N Hf N Hf N Hf N Hf N Sn Pt Sn Sn Pt Sn Sn Pt Sn Sn Pt Sn Sn Pt Sn Sn Pt Sn Sn Pt Sn Sn Pt Sn Sn Pt Sn Sn Pt Sn Sn Pt Sn Sn Pt Sn", "substrate_atoms": 60, "positions_from_the_learned_potential_A": [[-4.78, 7.98, 6.84], [-6.38, 6.38, 6.64], [-6.38, 6.38, 9.0], [-4.78, 7.98, 8.98], [-4.79, 7.98, 11.25], [-6.38, 6.38, 11.25], [-6.38, 6.39, 13.51], [-4.78, 7.99, 13.47], [-4.77, 7.99, 15.74], [-6.36, 6.41, 15.82], [-6.38, 6.4, 18.03], [-4.74, 8.04, 17.94], [-1.59, 4.79, 6.84], [-3.19, 3.19, 6.64], [-3.19, 3.19, 9.0], [-1.59, 4.79, 8.98], [-1.6, 4.79, 11.25], [-3.19, 3.19, 11.25], [-3.2, 3.19, 13.51], [-1.6, 4.78, 13.48], [-1.62, 4.77, 15.74], [-3.22, 3.17, 15.82], [-3.22, 3.18, 18.01], [-1.64, 4.7, 17.95], [-4.78, 4.79, 6.84], [-3.19, 6.38, 6.64], [-3.19, 6.38, 9.0], [-4.78, 4.79, 8.98], [-4.79, 4.79, 11.25], [-3.19, 6.38, 11.25], [-3.19, 6.39, 13.52], [-4.79, 4.79, 13.47], [-4.8, 4.79, 15.74], [-3.19, 6.38, 15.88], [-3.2, 6.36, 18.13], [-4.8, 4.78, 17.94], [-7.98, 7.98, 6.84], [-9.57, 6.38, 6.64], [-9.57, 6.38, 9.0], [-7.98, 7.98, 8.98], [1.6, 1.6, 11.25], [0.0, 0.0, 11.25], [0.0, 0.01, 13.52], [-7.97, 7.99, 13.48], [1.61, 1.62, 15.74], [0.02, 0.02, 15.86], [-9.53, 6.41, 18.07], [-7.91, 8.02, 17.96], [-1.59, 1.6, 6.84], [0.01, 3.19, 6.64], [0.0, 3.19, 9.0], [-1.59, 1.6, 8.98], [-1.6, 1.6, 11.25], [0.0, 3.19, 11.25], [-0.0, 3.19, 13.52], [-1.6, 1.6, 13.48], [-1.6, 1.59, 15.74], [-0.01, 3.18, 15.86], [0.01, 3.19, 18.12], [-1.65, 1.59, 17.93], [-1.83, 3.34, 34.32], [-3.62, 5.12, 33.16], [-1.16, 5.86, 32.3], [-3.61, 5.11, 30.42], [-1.14, 5.84, 29.42], [-1.86, 3.37, 28.39], [-1.12, 5.82, 26.55], [-1.85, 3.34, 25.54], [-3.6, 5.17, 24.56], [-1.87, 3.28, 22.66], [-3.51, 5.22, 21.79], [-1.11, 5.93, 20.71], [-7.15, 8.66, 34.32], [0.64, 4.06, 33.16], [-0.1, 1.6, 32.3], [0.65, 4.05, 30.42], [-0.07, 1.58, 29.42], [-7.18, 8.69, 28.39], [-0.06, 1.57, 26.55], [-7.17, 8.67, 25.54], [0.6, 4.06, 24.52], [-7.19, 8.62, 22.66], [0.57, 3.99, 21.71], [-0.14, 1.52, 20.71], [-6.09, 4.4, 34.32], [-7.87, 6.19, 33.16], [-5.42, 6.92, 32.3], [-7.86, 6.18, 30.42], [-5.39, 6.9, 29.42], [-6.12, 4.44, 28.39], [-5.38, 6.89, 26.55], [-6.09, 4.43, 25.55], [-7.9, 6.2, 24.55], [-6.0, 4.48, 22.69], [-7.91, 6.15, 21.77], [-5.37, 6.9, 20.73]], "relaxed_positions_A": [[-4.78, 7.98, 6.84], [-6.38, 6.38, 6.64], [-6.38, 6.38, 9.0], [-4.78, 7.98, 8.98], [-4.79, 7.98, 11.25], [-6.38, 6.38, 11.25], [-6.38, 6.39, 13.53], [-4.79, 7.98, 13.45], [-4.77, 7.99, 15.73], [-6.37, 6.4, 15.84], [-6.37, 6.39, 18.03], [-4.74, 8.03, 17.93], [-1.59, 4.79, 6.84], [-3.19, 3.19, 6.64], [-3.19, 3.19, 9.0], [-1.59, 4.79, 8.98], [-1.6, 4.79, 11.25], [-3.19, 3.19, 11.25], [-3.2, 3.19, 13.53], [-1.6, 4.78, 13.45], [-1.61, 4.77, 15.73], [-3.21, 3.17, 15.84], [-3.22, 3.18, 18.02], [-1.64, 4.71, 17.94], [-4.78, 4.79, 6.84], [-3.19, 6.38, 6.64], [-3.19, 6.38, 9.0], [-4.78, 4.79, 8.98], [-4.79, 4.79, 11.25], [-3.19, 6.38, 11.25], [-3.19, 6.38, 13.53], [-4.79, 4.79, 13.45], [-4.8, 4.78, 15.73], [-3.2, 6.37, 15.9], [-3.19, 6.36, 18.11], [-4.8, 4.78, 17.94], [-7.98, 7.98, 6.84], [-9.57, 6.38, 6.64], [-9.57, 6.38, 9.0], [-7.98, 7.98, 8.98], [1.6, 1.6, 11.25], [0.0, 0.0, 11.25], [0.0, 0.01, 13.54], [-7.98, 7.98, 13.45], [1.61, 1.61, 15.73], [0.02, 0.02, 15.87], [-9.55, 6.41, 18.06], [-7.92, 8.01, 17.96], [-1.59, 1.6, 6.84], [0.01, 3.19, 6.64], [0.0, 3.19, 9.0], [-1.59, 1.6, 8.98], [-1.6, 1.6, 11.25], [0.0, 3.19, 11.25], [0.0, 3.19, 13.53], [-1.6, 1.59, 13.45], [-1.6, 1.59, 15.73], [-0.01, 3.18, 15.88], [0.0, 3.18, 18.1], [-1.64, 1.59, 17.93], [-1.86, 3.35, 34.37], [-3.64, 5.14, 33.22], [-1.18, 5.87, 32.35], [-3.63, 5.13, 30.47], [-1.16, 5.85, 29.47], [-1.89, 3.38, 28.45], [-1.15, 5.83, 26.6], [-1.88, 3.36, 25.59], [-3.62, 5.18, 24.6], [-1.85, 3.27, 22.71], [-3.51, 5.2, 21.84], [-1.11, 5.91, 20.75], [-7.18, 8.67, 34.37], [0.62, 4.07, 33.22], [-0.12, 1.62, 32.35], [0.63, 4.06, 30.47], [-0.1, 1.59, 29.47], [-7.21, 8.7, 28.45], [-0.08, 1.58, 26.6], [-7.2, 8.68, 25.6], [0.59, 4.07, 24.57], [-7.18, 8.62, 22.72], [0.57, 3.98, 21.77], [-0.14, 1.51, 20.74], [-6.11, 4.41, 34.37], [-7.9, 6.2, 33.22], [-5.44, 6.94, 32.35], [-7.88, 6.19, 30.47], [-5.42, 6.91, 29.47], [-6.14, 4.45, 28.45], [-5.4, 6.9, 26.6], [-6.11, 4.45, 25.59], [-7.93, 6.21, 24.61], [-5.99, 4.47, 22.74], [-7.91, 6.15, 21.87], [-5.38, 6.9, 20.79]], "largest_force_eV_per_A": 0.024}, "run_times": ["structure search with the learned potential PET-MAD and D3 (96 atoms): 92 s on 16 vCPUs (AMD EPYC).", "r²SCAN+rVV10 relaxation of a slab in our DFT code, 3 runs (36 to 96 atoms): 46 to 313 s each on 16 vCPUs (AMD EPYC).", "r²SCAN+rVV10 single point of a slab in our DFT code, 3 runs (36 to 96 atoms): 55 to 635 s each on 16 vCPUs (AMD EPYC)."]}